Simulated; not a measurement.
{"material": "amorphous SiO₂/largely crystalline HfO₂ with an oxide layer of 50% Be and 50% Sn", "family": "dipole layers between amorphous silica and largely crystalline hafnia", "design": {"dopant": "Sn", "codopant": "Be", "share": 50}, "added_cations_1e14_per_cm2": {"Be": 3.63, "Sn": 3.63}, "method": "Learned potentials made this structure. NEP89 quenched the two films, and PET-MAD relaxed them, and then, with every mass set to 25 u, melted the middle of the stack at 5000 K, held it at 3200 K for 4.5 ps, cooled it to 1400 K in 9 ps and then to 100 K, and relaxed it. r²SCAN at 500 eV (PAW, Γ point, dipole correction) then relaxed it for up to 12 steps, towards 0.12 eV/Å. Atoms tagged 0 stayed where the potentials put them, and those tagged 2 moved as one body. The undoped stacks' and crystalline oxides' values were calculated beforehand in the DFT code, with the same PAW files. A threshold shift is the vacuum step of a blank, which is the same stack with a layer of HfO₂, less this stack's.", "check_against_measurements": "This method missed its check: for six elements, differences between mean shifts were 0.32 V off, where 0.25 was allowed and predicting no change gives 0.44. That supports a large change's direction, and not its size. The other quantities are unchecked. No measured shift was compared for Be. No measured shift was compared for Sn.", "limits": "There is no silicon channel, gate metal or fixed charge, and the layer was put at the interface by hand. The potentials have no explicit long-range electrostatics. PET-MAD's energies favour large dipoles more than r²SCAN's do, so it probably exaggerates differences between layers. The slab's free faces can set its gap. The melt's height is fixed by an assumed volume for each oxide, which the added thickness mostly repeats.", "note": "This is one small glass. Its step scatters from glass to glass by 0.6 to 1.2 V, depending on the layer, so only the mean of many is a prediction. A state's shares are as the DFT code divides it among the atoms, and another division would give other shares.", "zero_of_the_shifts": "The blank only adds HfO₂ to HfO₂, which should shift nothing, yet its vacuum step lies 0.26 ± 0.05 V from that of the stack with no layer, for an unknown cause. So the zero of these shifts is unsure by about that much, and those from the blank were mostly more negative than the measured ones.", "threshold_shift_of_all_cells_V": {"mean": -0.002, "standard_error": 0.074, "cells": 120, "mean_from_the_stack_with_no_layer": 0.257}, "r2SCAN": {"vacuum_step_hafnia_less_silica_eV": -2.182, "slab_gap_eV": 3.129, "highest_filled_state_shares": {"Si": 0.03, "O": 0.95, "Hf": 0.0, "Be": 0.02, "Sn": 0.0}, "lowest_empty_state_shares": {"Si": 0.02, "O": 0.57, "Hf": 0.07, "Be": 0.02, "Sn": 0.33}, "threshold_shift_V": 0.655, "largest_force_left_eV_per_angstrom": 0.089, "dopants": {"Be": {"effective_coordination_number": 3.18, "oxygen_bond_angstrom": 1.588, "share_of_its_oxygens_on_Si": 0.4, "share_of_its_oxygens_on_Hf": 0.5}, "Sn": {"effective_coordination_number": 4.84, "oxygen_bond_angstrom": 2.03, "share_of_its_oxygens_on_Si": 0.18, "share_of_its_oxygens_on_Hf": 0.71}}, "Si_O_Si_bridges": 41, "oxygens_on_one_Si": 14, "O_O_bonds": 0}, "structure_from_the_learned_potentials": {"cell_angstrom": [10.5, 10.5, 29.0], "elements": "Si Si O O Si O Si O Si Si O O O O O O Si O O Si O O Si O O O O O Si O O O O Si O O Si Si O O Si O Si Si O O Si Si O O O O O O Si O O O O O O O Si O O Si O Si Si O O Si O O O Hf Hf O Hf Hf O Hf Hf O O O O O O Hf O O O O O O O O O Hf Hf O O O Hf Hf O O O Hf O O O O Hf O Hf O O Hf Hf O Hf Hf Hf Hf O O O O O Hf O Hf O O O O O Hf O O O Hf Be O O Be O O O O O O Be O O Be O Sn Sn Sn O Sn", "tags": "10101111000111100010000110110000000110011110001110101001110001100001000111221222111212212211122122212112111212222121112212112121112222112121112211111111111111111111", "positions_angstrom": [[10.154, 1.789, 12.59], [3.743, 7.962, 6.407], [0.284, 5.696, 19.971], [6.683, 7.696, 8.302], [8.077, 6.861, 11.591], [1.218, 7.766, 9.75], [9.817, 9.179, 12.193], [2.676, 5.575, 9.346], [7.82, 4.75, 7.46], [2.595, 2.684, 7.736], [5.491, 1.182, 6.573], [4.232, 1.021, 10.772], [4.976, 5.215, 13.278], [6.001, 0.323, 13.568], [6.221, 9.857, 10.533], [7.615, 5.301, 8.978], [2.109, 6.927, 8.716], [10.08, 1.79, 8.572], [6.638, 6.875, 10.741], [6.416, 6.373, 9.186], [4.412, 10.348, 8.535], [3.906, 3.559, 8.055], [4.159, 0.345, 6.999], [9.899, 7.548, 15.371], [5.837, 7.734, 13.293], [9.396, 4.462, 7.296], [7.013, 6.175, 15.032], [8.879, 2.755, 12.794], [6.806, 7.455, 6.69], [1.114, 6.364, 7.584], [6.284, 1.548, 9.07], [2.072, 2.208, 9.172], [2.573, 7.153, 5.554], [4.028, 4.717, 9.176], [5.128, 5.672, 8.523], [0.154, 2.084, 11.078], [10.116, 8.042, 9.79], [6.64, 1.864, 7.504], [7.368, 5.939, 6.434], [2.689, 6.138, 12.172], [2.919, 0.177, 11.305], [8.377, 8.293, 12.472], [0.559, 6.466, 15.08], [9.496, 8.738, 6.762], [3.752, 9.564, 6.107], [1.523, 3.654, 7.063], [2.362, 2.213, 13.614], [0.769, 1.458, 9.742], [4.312, 4.402, 10.777], [0.493, 5.216, 5.367], [8.044, 5.583, 12.556], [6.892, 3.44, 7.227], [3.604, 9.285, 11.83], [9.544, 8.254, 8.323], [1.056, 6.641, 5.992], [9.321, 6.834, 10.535], [9.752, 9.412, 10.571], [1.632, 0.115, 10.286], [3.296, 7.754, 7.971], [2.926, 1.389, 6.846], [8.011, 1.134, 7.107], [9.779, 0.203, 12.786], [3.678, 4.875, 12.261], [10.473, 7.84, 5.81], [5.292, 7.533, 6.074], [9.605, 1.288, 7.078], [10.063, 10.273, 6.697], [5.336, 0.433, 9.727], [0.107, 3.94, 6.359], [7.954, 8.522, 6.22], [10.096, 2.412, 5.97], [5.562, 6.418, 14.187], [0.784, 7.607, 18.376], [10.318, 5.208, 14.346], [1.756, 4.026, 21.816], [8.476, 0.524, 23.198], [6.8, 5.793, 18.263], [4.475, 7.53, 21.623], [3.229, 0.527, 23.208], [5.89, 2.276, 22.098], [2.883, 0.954, 17.762], [9.368, 0.594, 19.426], [8.62, 4.304, 13.962], [9.727, 4.029, 21.612], [8.362, 9.225, 19.547], [9.726, 0.528, 21.616], [4.525, 2.28, 23.574], [5.477, 4.156, 17.953], [4.475, 0.53, 21.62], [0.643, 5.777, 22.098], [8.507, 9.965, 15.12], [5.605, 9.21, 19.978], [7.953, 4.145, 17.88], [9.724, 7.528, 21.613], [1.756, 7.529, 21.818], [3.664, 9.066, 15.842], [9.774, 2.279, 23.572], [7.334, 9.278, 23.622], [7.333, 5.772, 23.627], [5.538, 9.4, 12.318], [5.89, 9.277, 22.1], [4.462, 6.886, 15.324], [8.218, 2.324, 19.597], [2.083, 2.277, 23.633], [9.56, 7.576, 19.48], [6.804, 2.453, 18.009], [2.688, 3.863, 18.031], [2.084, 9.277, 23.632], [0.345, 9.371, 20.01], [3.228, 7.527, 23.21], [7.005, 0.526, 21.806], [4.475, 4.034, 21.622], [1.755, 0.527, 21.82], [5.772, 1.615, 16.186], [0.643, 2.276, 22.101], [5.522, 2.172, 19.657], [6.775, 9.296, 18.2], [5.638, 5.825, 19.958], [9.775, 9.273, 23.572], [8.479, 7.523, 23.199], [9.344, 4.035, 19.515], [7.332, 2.274, 23.621], [4.029, 0.486, 19.509], [4.252, 7.542, 19.582], [0.642, 9.276, 22.101], [1.449, 5.539, 18.243], [7.006, 4.027, 21.808], [2.952, 9.104, 19.392], [5.081, 10.415, 17.9], [2.491, 0.935, 12.641], [7.002, 7.525, 21.814], [3.228, 4.027, 23.209], [9.774, 5.774, 23.569], [8.478, 4.024, 23.197], [8.295, 5.912, 19.635], [0.243, 2.322, 20.053], [4.525, 5.778, 23.584], [1.859, 7.238, 14.36], [2.082, 5.777, 23.629], [4.141, 3.953, 19.452], [1.337, 5.927, 16.367], [8.017, 7.516, 17.611], [4.527, 9.279, 23.578], [5.888, 5.774, 22.105], [1.76, 7.252, 12.733], [0.573, 8.238, 12.481], [2.996, 2.219, 19.913], [3.126, 7.744, 15.1], [0.105, 0.859, 17.951], [7.92, 2.836, 15.256], [2.988, 3.559, 12.96], [7.721, 0.564, 17.89], [0.176, 3.919, 18.03], [3.014, 1.805, 15.035], [4.96, 8.1, 16.31], [3.108, 5.909, 19.418], [5.314, 7.444, 17.866], [1.445, 8.818, 19.088], [0.728, 2.328, 13.7], [8.027, 8.046, 15.483], [1.462, 2.259, 18.393], [7.27, 0.98, 14.948], [6.309, 8.913, 16.122], [4.025, 0.539, 16.174]]}, "structure_after_r2SCAN": {"cell_angstrom": [10.5, 10.5, 29.0], "elements": "Si Si O O Si O Si O Si Si O O O O O O Si O O Si O O Si O O O O O Si O O O O Si O O Si Si O O Si O Si Si O O Si Si O O O O O O Si O O O O O O O Si O O Si O Si Si O O Si O O O Hf Hf O Hf Hf O Hf Hf O O O O O O Hf O O O O O O O O O Hf Hf O O O Hf Hf O O O Hf O O O O Hf O Hf O O Hf Hf O Hf Hf Hf Hf O O O O O Hf O Hf O O O O O Hf O O O Hf Be O O Be O O O O O O Be O O Be O Sn Sn Sn O Sn", "tags": "10101111000111100010000110110000000110011110001110101001110001100001000111221222111212212211122122212112111212222121112212112121112222112121112211111111111111111111", "positions_angstrom": [[9.989, 1.696, 12.524], [3.743, 7.962, 6.407], [-0.775, 5.341, 20.054], [6.683, 7.696, 8.302], [7.971, 6.844, 11.584], [1.179, 7.712, 9.772], [9.631, 9.133, 12.183], [2.684, 5.584, 9.345], [7.82, 4.75, 7.46], [2.595, 2.684, 7.736], [5.491, 1.182, 6.573], [4.178, 1.02, 10.749], [4.732, 5.077, 13.272], [5.641, 0.122, 13.492], [6.204, 9.856, 10.518], [7.615, 5.301, 8.978], [2.109, 6.927, 8.716], [10.08, 1.79, 8.572], [6.527, 6.879, 10.747], [6.416, 6.373, 9.186], [4.412, 10.348, 8.535], [3.906, 3.559, 8.055], [4.159, 0.345, 6.999], [9.291, 7.292, 15.472], [5.615, 7.611, 13.435], [9.396, 4.462, 7.296], [6.494, 5.979, 15.199], [8.747, 2.715, 12.624], [6.806, 7.455, 6.69], [1.114, 6.364, 7.584], [6.284, 1.548, 9.07], [2.072, 2.208, 9.172], [2.573, 7.153, 5.554], [4.028, 4.717, 9.176], [5.128, 5.672, 8.523], [0.117, 1.936, 11.06], [10.08, 8.014, 9.798], [6.64, 1.864, 7.504], [7.368, 5.939, 6.434], [2.43, 5.981, 12.25], [2.891, 0.097, 11.205], [8.153, 8.305, 12.396], [0.001, 6.248, 15.202], [9.496, 8.738, 6.762], [3.752, 9.564, 6.107], [1.523, 3.654, 7.063], [2.174, 2.04, 13.521], [0.772, 1.415, 9.7], [4.217, 4.362, 10.784], [0.493, 5.216, 5.367], [7.873, 5.593, 12.574], [6.892, 3.44, 7.227], [3.581, 9.175, 11.629], [9.544, 8.254, 8.323], [1.056, 6.641, 5.992], [9.23, 6.822, 10.545], [9.698, 9.387, 10.572], [1.626, 0.049, 10.152], [3.296, 7.754, 7.971], [2.926, 1.389, 6.846], [8.011, 1.134, 7.107], [9.564, 0.135, 12.816], [3.464, 4.742, 12.234], [10.473, 7.84, 5.81], [5.292, 7.533, 6.074], [9.605, 1.288, 7.078], [10.063, 10.273, 6.697], [5.322, 0.444, 9.735], [0.107, 3.94, 6.359], [7.954, 8.522, 6.22], [10.096, 2.412, 5.97], [5.165, 6.287, 14.233], [-0.255, 7.248, 18.48], [9.846, 4.925, 14.522], [0.647, 3.675, 21.901], [7.366, 0.174, 23.283], [5.817, 5.396, 18.336], [3.365, 7.18, 21.708], [2.12, 0.176, 23.292], [4.78, 1.925, 22.182], [2.036, 0.707, 17.71], [8.426, 0.224, 19.528], [8.21, 4.1, 13.849], [8.617, 3.678, 21.697], [7.334, 8.863, 19.762], [8.616, 0.177, 21.701], [3.416, 1.929, 23.659], [4.481, 3.762, 18.1], [3.365, 0.18, 21.705], [-0.467, 5.426, 22.183], [7.884, 9.719, 15.274], [4.531, 8.876, 20.055], [6.932, 3.709, 17.971], [8.614, 7.177, 21.698], [0.646, 7.178, 21.902], [3.012, 8.825, 15.911], [8.664, 1.928, 23.657], [6.224, 8.927, 23.706], [6.223, 5.422, 23.712], [5.473, 9.18, 12.217], [4.78, 8.926, 22.185], [3.932, 6.714, 15.25], [7.215, 1.952, 19.759], [0.973, 1.926, 23.718], [8.52, 7.198, 19.56], [5.792, 2.01, 18.244], [1.688, 3.529, 18.126], [0.974, 8.927, 23.717], [-0.678, 9.026, 20.087], [2.118, 7.176, 23.294], [5.895, 0.176, 21.891], [3.366, 3.683, 21.707], [0.645, 0.176, 21.904], [5.206, 1.314, 16.26], [-0.467, 1.926, 22.186], [4.475, 1.849, 19.874], [5.864, 8.969, 18.365], [4.592, 5.491, 20.018], [8.665, 8.922, 23.657], [7.369, 7.172, 23.284], [8.339, 3.665, 19.577], [6.222, 1.924, 23.706], [3.001, 0.142, 19.569], [3.266, 7.201, 19.63], [-0.468, 8.925, 22.186], [0.459, 5.219, 18.333], [5.896, 3.676, 21.892], [1.938, 8.766, 19.376], [4.295, 10.321, 18.046], [2.363, 0.748, 12.577], [5.892, 7.174, 21.899], [2.118, 3.676, 23.293], [8.664, 5.423, 23.654], [7.368, 3.673, 23.282], [7.244, 5.512, 19.724], [-0.776, 1.989, 20.104], [3.415, 5.427, 23.669], [1.297, 6.944, 14.419], [0.972, 5.427, 23.713], [3.114, 3.617, 19.55], [0.787, 5.796, 16.528], [7.206, 7.19, 17.778], [3.417, 8.928, 23.663], [4.778, 5.424, 22.19], [1.378, 7.009, 12.783], [0.342, 8.142, 12.506], [1.938, 1.831, 19.968], [2.557, 7.511, 15.11], [-0.783, 0.452, 18.052], [7.373, 2.614, 14.956], [2.819, 3.37, 12.862], [6.889, 0.192, 18.067], [-0.814, 3.606, 18.066], [2.745, 1.659, 14.987], [4.29, 7.854, 16.348], [2.084, 5.575, 19.512], [4.426, 7.151, 17.936], [0.413, 8.481, 19.139], [0.557, 2.19, 13.646], [7.414, 7.818, 15.68], [0.492, 1.913, 18.418], [6.709, 0.777, 14.998], [5.637, 8.657, 16.299], [3.357, 0.302, 16.234]]}, "run_times": ["melt and quench of 2 cells with the learned potential PET-MAD, 64 runs (164 atoms): 2,167 to 7,486 s each on 4 vCPUs (AMD EPYC, Intel Xeon).", "r²SCAN relaxation, 128 runs (164 atoms): 135 to 988 s each on 16 vCPUs (AMD EPYC, Intel Xeon).", "HSE06 single point, 4 runs (164 atoms): 730 to 1,393 s each on 16 vCPUs (AMD EPYC, Intel Xeon)."]}